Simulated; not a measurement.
{"series": "Responses to fields and strains: Wurtzites with 24 Mg on cation sites, in a cell of 48 formula units, stress-free", "what_changes": "the host", "about": "These values are gathered from the members' own records, and the series may have further members that aren't given here. A pair of members is compared in the methods that have both. The methods disagree on it if two put it in opposite orders, each by more than any stated margin, and it's otherwise too close to tell if one is within that margin. Signs are counted likewise. A percentage is null where the mean size is within the margin. Agreement between methods doesn't show that they're right.", "quantities": [{"quantity": "the wurtzite phase's static permittivity along c", "methods_and_checks": [{"for": ["ZnO"], "about": "DFT, for one domain at 0 K, from structures that the learned potential PET-MAD proposed. Each functional has its own relaxations. Against measurements, the static permittivity of stress-free cells in r²SCAN+rVV10 had errors of +12 to +18% (2 values) in ZnO and its alloys."}, {"for": ["BeO", "ZnS"], "about": "DFT, for one domain at 0 K, from structures that the learned potential PET-MAD proposed. Each functional has its own relaxations. This quantity wasn't checked against measurements in BeO or ZnS."}], "members": [{"member": "ZnO", "r²SCAN+rVV10": 7.76, "r²SCAN": 7.83, "PBEsol": 8.43, "LDA": 7.97, "HSE06": 7.66}, {"member": "BeO", "r²SCAN+rVV10": 9.89, "r²SCAN": 10.01, "PBEsol": 10.29, "LDA": 9.73, "HSE06": 10.03}, {"member": "ZnS", "r²SCAN+rVV10": 7.66, "r²SCAN": 7.74, "PBEsol": 8.22, "LDA": 8.06, "HSE06": 7.7}], "agreement": {"margin": 0.05, "all methods": {"on_each_member's_sign": {"agree": 3, "disagree": 0}, "on_each_pair's_order": {"agree": 2, "disagree": 1}}, "r²SCAN against r²SCAN+rVV10": {"on_each_member's_sign": {"agree": 3, "disagree": 0}, "on_each_pair's_order": {"agree": 3, "disagree": 0}, "mean_difference": 0.09, "mean_absolute_difference_as_percent_of_the_mean_size": 1.1, "mean_absolute_difference_in_changes_between_members_as_percent_of_their_mean_size": 2.2}, "PBEsol against r²SCAN+rVV10": {"on_each_member's_sign": {"agree": 3, "disagree": 0}, "on_each_pair's_order": {"agree": 3, "disagree": 0}, "mean_difference": 0.543, "mean_absolute_difference_as_percent_of_the_mean_size": 6.4, "mean_absolute_difference_in_changes_between_members_as_percent_of_their_mean_size": 12.1}, "LDA against r²SCAN+rVV10": {"on_each_member's_sign": {"agree": 3, "disagree": 0}, "on_each_pair's_order": {"agree": 2, "disagree": 1}, "mean_difference": 0.15, "mean_absolute_difference_as_percent_of_the_mean_size": 3.0, "mean_absolute_difference_in_changes_between_members_as_percent_of_their_mean_size": 25.1}, "HSE06 against r²SCAN+rVV10": {"on_each_member's_sign": {"agree": 3, "disagree": 0}, "on_each_pair's_order": {"agree": 2, "disagree": 0, "too_close_to_tell": 1}, "mean_difference": 0.0267, "mean_absolute_difference_as_percent_of_the_mean_size": 1.1, "mean_absolute_difference_in_changes_between_members_as_percent_of_their_mean_size": 10.8}}}, {"quantity": "the wurtzite phase's e33, in C/m²", "methods_and_checks": [{"for": ["ZnO"], "about": "DFT, for one domain at 0 K, from structures that the learned potential PET-MAD proposed. Each functional has its own relaxations. Against measurements, the constants e of stress-free cells in r²SCAN+rVV10 had errors of +9 to +43% (3 values) in ZnO and its alloys."}, {"for": ["BeO", "ZnS"], "about": "DFT, for one domain at 0 K, from structures that the learned potential PET-MAD proposed. Each functional has its own relaxations. This quantity wasn't checked against measurements in BeO or ZnS."}], "members": [{"member": "ZnO", "r²SCAN+rVV10": 1.54, "r²SCAN": 1.48, "PBEsol": 1.48, "LDA": 1.56, "HSE06": 1.41}, {"member": "BeO", "r²SCAN+rVV10": 2.27, "r²SCAN": 2.24, "PBEsol": 2.23, "LDA": 2.32, "HSE06": 2.21}, {"member": "ZnS", "r²SCAN+rVV10": 0.45, "r²SCAN": 0.41, "PBEsol": 0.44, "LDA": 0.47, "HSE06": 0.4}], "agreement": {"margin": 0.015, "all methods": {"on_each_member's_sign": {"agree": 3, "disagree": 0}, "on_each_pair's_order": {"agree": 3, "disagree": 0}}, "r²SCAN against r²SCAN+rVV10": {"on_each_member's_sign": {"agree": 3, "disagree": 0}, "on_each_pair's_order": {"agree": 3, "disagree": 0}, "mean_difference": -0.0433, "mean_absolute_difference_as_percent_of_the_mean_size": 3.1, "mean_absolute_difference_in_changes_between_members_as_percent_of_their_mean_size": 1.6}, "PBEsol against r²SCAN+rVV10": {"on_each_member's_sign": {"agree": 3, "disagree": 0}, "on_each_pair's_order": {"agree": 3, "disagree": 0}, "mean_difference": -0.0367, "mean_absolute_difference_as_percent_of_the_mean_size": 2.6, "mean_absolute_difference_in_changes_between_members_as_percent_of_their_mean_size": 2.7}, "LDA against r²SCAN+rVV10": {"on_each_member's_sign": {"agree": 3, "disagree": 0}, "on_each_pair's_order": {"agree": 3, "disagree": 0}, "mean_difference": 0.03, "mean_absolute_difference_as_percent_of_the_mean_size": 2.1, "mean_absolute_difference_in_changes_between_members_as_percent_of_their_mean_size": 1.6}, "HSE06 against r²SCAN+rVV10": {"on_each_member's_sign": {"agree": 3, "disagree": 0}, "on_each_pair's_order": {"agree": 3, "disagree": 0}, "mean_difference": -0.08, "mean_absolute_difference_as_percent_of_the_mean_size": 5.6, "mean_absolute_difference_in_changes_between_members_as_percent_of_their_mean_size": 4.4}}}, {"quantity": "the wurtzite phase's d33 with its plane clamped, in pm/V", "methods_and_checks": [{"for": ["ZnO"], "about": "DFT, for one domain at 0 K, from structures that the learned potential PET-MAD proposed. Each functional has its own relaxations. Against measurements, the constants d of stress-free cells in r²SCAN+rVV10 had errors of +71 to +122% (2 values) in ZnO and its alloys."}, {"for": ["BeO", "ZnS"], "about": "DFT, for one domain at 0 K, from structures that the learned potential PET-MAD proposed. Each functional has its own relaxations. This quantity wasn't checked against measurements in BeO or ZnS."}], "members": [{"member": "ZnO", "r²SCAN+rVV10": 8.5, "r²SCAN": 8.06, "PBEsol": 8.5, "LDA": 8.3, "HSE06": 7.64}, {"member": "BeO", "r²SCAN+rVV10": 11.98, "r²SCAN": 11.97, "PBEsol": 12.37, "LDA": 12.16, "HSE06": 11.7}, {"member": "ZnS", "r²SCAN+rVV10": 3.83, "r²SCAN": 3.55, "PBEsol": 4.11, "LDA": 4.01, "HSE06": 3.6}], "agreement": {"margin": 0.05, "all methods": {"on_each_member's_sign": {"agree": 3, "disagree": 0}, "on_each_pair's_order": {"agree": 3, "disagree": 0}}, "r²SCAN against r²SCAN+rVV10": {"on_each_member's_sign": {"agree": 3, "disagree": 0}, "on_each_pair's_order": {"agree": 3, "disagree": 0}, "mean_difference": -0.243, "mean_absolute_difference_as_percent_of_the_mean_size": 3.0, "mean_absolute_difference_in_changes_between_members_as_percent_of_their_mean_size": 5.3}, "PBEsol against r²SCAN+rVV10": {"on_each_member's_sign": {"agree": 3, "disagree": 0}, "on_each_pair's_order": {"agree": 3, "disagree": 0}, "mean_difference": 0.223, "mean_absolute_difference_as_percent_of_the_mean_size": 2.8, "mean_absolute_difference_in_changes_between_members_as_percent_of_their_mean_size": 4.8}, "LDA against r²SCAN+rVV10": {"on_each_member's_sign": {"agree": 3, "disagree": 0}, "on_each_pair's_order": {"agree": 3, "disagree": 0}, "mean_difference": 0.0533, "mean_absolute_difference_as_percent_of_the_mean_size": 2.3, "mean_absolute_difference_in_changes_between_members_as_percent_of_their_mean_size": 4.7}, "HSE06 against r²SCAN+rVV10": {"on_each_member's_sign": {"agree": 3, "disagree": 0}, "on_each_pair's_order": {"agree": 3, "disagree": 0}, "mean_difference": -0.457, "mean_absolute_difference_as_percent_of_the_mean_size": 5.6, "mean_absolute_difference_in_changes_between_members_as_percent_of_their_mean_size": 7.7}}}, {"quantity": "the wurtzite phase's thickness coupling kt², in %", "methods_and_checks": [{"for": ["ZnO"], "about": "DFT, for one domain at 0 K, from structures that the learned potential PET-MAD proposed. Each functional has its own relaxations. This quantity wasn't checked against measurements in ZnO."}, {"for": ["BeO", "ZnS"], "about": "DFT, for one domain at 0 K, from structures that the learned potential PET-MAD proposed. Each functional has its own relaxations. This quantity wasn't checked against measurements in BeO or ZnS."}], "members": [{"member": "ZnO", "r²SCAN+rVV10": 16.0, "r²SCAN": 14.7, "PBEsol": 14.4, "LDA": 15.5, "HSE06": 13.7}, {"member": "BeO", "r²SCAN+rVV10": 23.7, "r²SCAN": 23.2, "PBEsol": 23.2, "LDA": 24.6, "HSE06": 22.6}, {"member": "ZnS", "r²SCAN+rVV10": 2.5, "r²SCAN": 2.1, "PBEsol": 2.4, "LDA": 2.6, "HSE06": 2.1}], "agreement": {"margin": 0.15, "all methods": {"on_each_member's_sign": {"agree": 3, "disagree": 0}, "on_each_pair's_order": {"agree": 3, "disagree": 0}}, "r²SCAN against r²SCAN+rVV10": {"on_each_member's_sign": {"agree": 3, "disagree": 0}, "on_each_pair's_order": {"agree": 3, "disagree": 0}, "mean_difference": -0.733, "mean_absolute_difference_as_percent_of_the_mean_size": 5.2, "mean_absolute_difference_in_changes_between_members_as_percent_of_their_mean_size": 4.2}, "PBEsol against r²SCAN+rVV10": {"on_each_member's_sign": {"agree": 3, "disagree": 0}, "on_each_pair's_order": {"agree": 3, "disagree": 0}, "mean_difference": -0.733, "mean_absolute_difference_as_percent_of_the_mean_size": 5.2, "mean_absolute_difference_in_changes_between_members_as_percent_of_their_mean_size": 7.1}, "LDA against r²SCAN+rVV10": {"on_each_member's_sign": {"agree": 3, "disagree": 0}, "on_each_pair's_order": {"agree": 3, "disagree": 0}, "mean_difference": 0.167, "mean_absolute_difference_as_percent_of_the_mean_size": 3.6, "mean_absolute_difference_in_changes_between_members_as_percent_of_their_mean_size": 6.6}, "HSE06 against r²SCAN+rVV10": {"on_each_member's_sign": {"agree": 3, "disagree": 0}, "on_each_pair's_order": {"agree": 3, "disagree": 0}, "mean_difference": -1.27, "mean_absolute_difference_as_percent_of_the_mean_size": 9.0, "mean_absolute_difference_in_changes_between_members_as_percent_of_their_mean_size": 9.0}}}, {"quantity": "the wurtzite phase's C33, in GPa", "methods_and_checks": [{"for": ["ZnO"], "about": "DFT, for one domain at 0 K, from structures that the learned potential PET-MAD proposed. Each functional has its own relaxations. Against measurements, the stiffness of stress-free cells in r²SCAN+rVV10 had errors of −19 to +14% (5 values) in ZnO and its alloys."}, {"for": ["BeO", "ZnS"], "about": "DFT, for one domain at 0 K, from structures that the learned potential PET-MAD proposed. Each functional has its own relaxations. This quantity wasn't checked against measurements in BeO or ZnS."}], "members": [{"member": "ZnO", "r²SCAN+rVV10": 182.0, "r²SCAN": 183.0, "PBEsol": 174.0, "LDA": 188.0, "HSE06": 185.0}, {"member": "BeO", "r²SCAN+rVV10": 190.0, "r²SCAN": 187.0, "PBEsol": 180.0, "LDA": 190.0, "HSE06": 189.0}, {"member": "ZnS", "r²SCAN+rVV10": 116.0, "r²SCAN": 115.0, "PBEsol": 108.0, "LDA": 117.0, "HSE06": 111.0}], "agreement": {"margin": 1.5, "all methods": {"on_each_member's_sign": {"agree": 3, "disagree": 0}, "on_each_pair's_order": {"agree": 3, "disagree": 0}}, "r²SCAN against r²SCAN+rVV10": {"on_each_member's_sign": {"agree": 3, "disagree": 0}, "on_each_pair's_order": {"agree": 3, "disagree": 0}, "mean_difference": -1.0, "mean_absolute_difference_as_percent_of_the_mean_size": 1.0, "mean_absolute_difference_in_changes_between_members_as_percent_of_their_mean_size": 5.4}, "PBEsol against r²SCAN+rVV10": {"on_each_member's_sign": {"agree": 3, "disagree": 0}, "on_each_pair's_order": {"agree": 3, "disagree": 0}, "mean_difference": -8.67, "mean_absolute_difference_as_percent_of_the_mean_size": 5.3, "mean_absolute_difference_in_changes_between_members_as_percent_of_their_mean_size": 2.7}, "LDA against r²SCAN+rVV10": {"on_each_member's_sign": {"agree": 3, "disagree": 0}, "on_each_pair's_order": {"agree": 3, "disagree": 0}, "mean_difference": 2.33, "mean_absolute_difference_as_percent_of_the_mean_size": 1.4, "mean_absolute_difference_in_changes_between_members_as_percent_of_their_mean_size": 8.1}, "HSE06 against r²SCAN+rVV10": {"on_each_member's_sign": {"agree": 3, "disagree": 0}, "on_each_pair's_order": {"agree": 3, "disagree": 0}, "mean_difference": -1.0, "mean_absolute_difference_as_percent_of_the_mean_size": 1.8, "mean_absolute_difference_in_changes_between_members_as_percent_of_their_mean_size": 10.8}}}]}